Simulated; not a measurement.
{"material": "P6₃/mmc Sm(0001) on Pnnm Zr₂Se(010)", "family": "joints between two conductors", "design": {"substrate": "Zr2Se", "film": "Sm", "fit": 1}, "method": "One abrupt interface between two stoichiometric slabs in vacuum, at 0 K, with the film strained to the substrate. Indices are on the axes of each space group's standard setting. Each crystal was relaxed beforehand in r²SCAN+rVV10 in VASP. The learned potential PET-MAD ranked its faces and endings, and with D3 chose the arrangement, and but for magnetic metals and some other magnets set the film's thinning and inner displacements and each slab's far face, which DFT holds as they are. r²SCAN+rVV10 in our DFT code (PAW, 480 eV, dipole correction) relaxed up to 6 Å on each side of the interface, and the same atoms of each slab alone, for up to three pairs of endings. The values are those of the pair whose joined cell has the lowest energy in that DFT, once their unlike far faces are allowed for. The joined cells have the same atoms, and what one far face costs more than another is taken from single points of the same method, on slabs as wide as one repeat of the ending, which have those far faces, as the potential relaxed them, under the same top.", "check_against_measurements": {"summary": "The works were compared with published values for 30 pairs. The 6 pairs of solid elements, whose values rest on estimated surface energies, were 0.27 J/m² off (root mean square), but the 24 of a metal on a carbide, nitride or boride, mostly measured as liquid drops and then raised by 28% (the median by which the solid metals' calculated surface energies exceed their liquids' measured surface tensions), were 1.3 J/m² too high on average, and their differences hardly beat predicting none (1.15 against 1.26 J/m²). The work functions of 41 faces, nearly all of elements, were 0.31 eV off, and 0.11 eV too low on average. Works between other compounds, and the distance, are unchecked. About a fifth of the library was added after this comparison: most of its magnets, ordered alloys and semimetals, every crystal of over 24 atoms, and those with Pr, Nd or a noble gas.", "properties": {"work of separation": {"bar": "missed, with an error in a change of 1.18 J/m², against a bar of 0.45 and 1.44 for predicting no change", "least_change_taken_as_resolved": "1.45 J/m²"}, "contact potential": {"bar": "missed, with an error in a change of 0.41 eV, against a bar of 0.30 and 0.82 for predicting no change", "least_change_taken_as_resolved": "0.45 eV"}}}, "known_limit": "Where our DFT code holds a lanthanide's 4f shell in the core, it uses pslibrary's PAW files with an added f projector. That projector was set by agreement with VASP, so a repeat in VASP isn't wholly independent.", "warnings": ["The 4f electrons of Sm are held in the core, as for a trivalent atom, by pslibrary's PAW files with an added f projector that was set by agreement with VASP.", "Only those faces of Zr₂Se that have small cells were tried, so it may have one of lower energy.", "Nothing tests how far the two crystals would react in time, or whether this interface could be grown. Other faces, endings or oxygen contents can give very different values."], "caution": "Some of these results are doubtful; see the notes after them.", "substrate": {"formula": "Zr2Se", "space_group": "Pnnm", "lattice_lengths_A": [12.661, 15.819, 3.618], "face": "(010)", "cells_in_the_ending": 1, "outer_planes_before_relaxing": "Se, Zr at 0.6 Å, Zr₂Se at 1.1 Å, Zr at 2.0 Å", "on_the_relaxed_bare_face": "each element's outermost atom lies at a depth of 0.0 Å for Se and 0.9 Å for Zr", "bare_work_function_eV": 3.78}, "film": {"formula": "Sm", "space_group": "P6_3/mmc", "lattice_lengths_A": [3.631, 3.631, 11.685], "face": "(0001)", "cells_in_the_ending": 1, "outer_planes_before_relaxing": "Sm, Sm at 2.9 Å", "note": "The lattice lengths are the unstrained crystal's, and the bare levels the strained film's.", "bare_work_function_eV": 3.36}, "fit": "4 cells of Sm(0001) on 1 of Zr₂Se(010), with [11-20] along [001], in 45.8 Å² and 52 atoms; the film is strained by +0.7% and −0.4% in the plane and −0.1% along its normal", "values": {"work_of_separation_J_per_m2": 2.43, "shortest_distance_across_A": 2.96, "contact_potential_eV": -0.43}, "standard_errors": {}, "definitions": {"work_of_separation_J_per_m2": "The energy to part the interface into two relaxed slabs, with the film still strained.", "shortest_distance_across_A": "The shortest distance between an atom of the substrate and one of the film.", "contact_potential_eV": "The film's work function less the substrate's, on the bare faces that join."}, "search": ["the learned potential PET-MAD, with D3's dispersion, relaxed 48 placings of 3 pairs of endings, and has a work of separation of 2.74 J/m² for this one", "Zr₂Se ends, before relaxing and in one cell of its face, in Se, Zr at 0.6 Å, Zr₂Se at 1.1 Å, Zr at 2.0 Å", "Sm ends, before relaxing and in one cell of its face, in Sm, Sm at 2.9 Å", "the potential has no spin, and was given Y in place of Sm"], "other_endings": ["in the same DFT with Zr₂Se ending in ZrSe, Zr₂ at 0.7 Å, ZrSe at 1.4 Å, Se at 2.3 Å, which ranks 0.24 J/m² behind: contact potential −0.39 eV and work of separation 2.46 J/m², with a bare work function of 3.74 eV for Zr₂Se and Sm–Zr nearest across (its joined cell's furthest atom, of Sm, moved 0.43 Å)", "in the same DFT with Zr₂Se ending in Se, Zr at 0.6 Å, Zr at 1.4 Å, Se at 2.2 Å (the cut goes through a plane of Zr₂, and leaves it partly filled, with Zr), which ranks 0.66 J/m² behind: contact potential −0.26 eV and work of separation 1.92 J/m², with a bare work function of 3.62 eV for Zr₂Se and Sm–Se nearest across (its joined cell's furthest atom, of Sm, moved 1.88 Å; less sure, for a rearranged joined cell and a slab that may have changed form)"], "bonding": "shortest distance across 2.96 Å (Sm–Se, the film's atom first); contacts within 1.17 times their covalent radii and 0.7 Å of both atoms' shortest: Sm–Se 15.3 per nm² at 2.96–3.60 Å, Sm–Zr 21.8 per nm² at 3.32–3.70 Å", "structure": {"cell_A": [[3.618, 0.0, 0.0], [0.0, 12.661, 0.0], [0.0, 0.0, 38.4]], "symbols": "Zr Se Zr Zr Se Zr Se Zr Zr Se Zr Zr Zr Zr Se Zr Zr Se Zr Se Zr Zr Se Zr Se Zr Zr Se Zr Zr Zr Zr Se Zr Zr Se Sm Sm Sm Sm Sm Sm Sm Sm Sm Sm Sm Sm Sm Sm Sm Sm", "substrate_atoms": 36, "positions_from_the_learned_potential_A": [[1.81, 10.1, 6.86], [1.81, 5.53, 6.68], [0.0, 7.47, 7.4], [1.81, 1.31, 7.76], [3.62, 11.88, 7.93], [3.62, 3.94, 8.04], [1.81, 8.7, 9.02], [1.81, 5.97, 9.59], [3.62, 1.11, 10.1], [1.81, 3.14, 9.95], [1.81, 11.16, 10.09], [3.62, 8.2, 10.99], [0.0, 4.44, 11.68], [1.81, 1.55, 12.52], [1.81, 9.55, 12.58], [0.0, 11.6, 12.58], [1.81, 6.74, 13.06], [1.81, 4.02, 13.71], [0.0, 8.87, 14.53], [0.0, 1.0, 14.59], [1.81, 11.67, 15.21], [0.0, 5.34, 15.32], [1.81, 7.33, 15.94], [1.81, 2.54, 16.0], [3.62, 10.36, 16.79], [3.62, 0.42, 17.49], [1.81, 5.33, 17.94], [3.62, 3.27, 17.95], [0.0, 7.91, 17.98], [1.81, 10.67, 18.83], [1.81, 1.98, 19.62], [0.0, 4.84, 20.39], [0.0, 9.43, 20.56], [1.81, 7.32, 20.41], [3.62, 12.28, 20.76], [3.61, 2.32, 21.68], [1.83, 6.27, 31.72], [1.83, 4.17, 28.94], [0.01, 5.23, 26.05], [1.81, 4.13, 23.14], [0.02, 9.44, 31.72], [0.02, 7.34, 28.94], [1.82, 8.39, 25.95], [0.01, 7.05, 23.15], [1.83, 12.61, 31.72], [1.83, 10.5, 28.94], [0.0, 11.52, 25.78], [1.81, 10.17, 22.79], [0.02, 3.11, 31.72], [0.02, 1.01, 28.94], [1.83, 2.09, 26.19], [1.8, 0.71, 23.26]], "relaxed_positions_A": [[1.81, 10.1, 6.86], [1.81, 5.53, 6.68], [0.0, 7.47, 7.4], [1.81, 1.31, 7.76], [3.62, 11.88, 7.93], [3.62, 3.94, 8.04], [1.81, 8.7, 9.02], [1.81, 5.97, 9.59], [3.62, 1.11, 10.1], [1.81, 3.14, 9.95], [1.81, 11.16, 10.09], [3.62, 8.2, 10.99], [0.0, 4.44, 11.68], [1.81, 1.55, 12.52], [1.81, 9.55, 12.58], [0.0, 11.6, 12.58], [1.81, 6.74, 13.06], [1.81, 4.02, 13.71], [0.0, 8.87, 14.53], [0.0, 1.0, 14.59], [1.81, 11.67, 15.21], [0.0, 5.34, 15.32], [1.81, 7.33, 15.94], [1.81, 2.54, 16.0], [3.62, 10.35, 16.81], [3.62, 0.42, 17.48], [1.81, 5.31, 17.95], [3.62, 3.27, 17.91], [0.0, 7.89, 18.0], [1.81, 10.69, 18.83], [1.81, 2.03, 19.58], [-0.0, 4.87, 20.36], [0.0, 9.46, 20.58], [1.81, 7.35, 20.49], [3.62, 12.29, 20.79], [3.62, 2.32, 21.64], [1.82, 6.29, 31.91], [1.82, 4.18, 29.13], [0.01, 5.27, 26.24], [1.81, 4.16, 23.14], [0.01, 9.45, 31.91], [0.01, 7.35, 29.13], [1.82, 8.43, 26.1], [0.0, 7.06, 23.28], [1.82, 12.62, 31.91], [1.82, 10.51, 29.13], [0.01, 11.54, 26.03], [1.81, 10.18, 22.86], [0.01, 3.12, 31.91], [0.01, 1.02, 29.13], [1.83, 2.13, 26.32], [1.81, 0.71, 23.35]], "largest_force_eV_per_A": 0.041}, "notes_on_the_results": {"warnings": ["The joined cell has rearranged, moving an atom of Sm in Sm by 1.8 Å, and another search could end elsewhere.", "The comparison with measurements ranked the pairs of endings by their works of separation less the learned potential's costs of cutting their faces, and wasn't repeated with this ranking."]}, "run_times": ["structure search with the learned potential PET-MAD and D3 (52 atoms): 96 s on 16 vCPUs (AMD EPYC).", "r²SCAN+rVV10 relaxation of a slab in our DFT code, 6 runs (36 to 52 atoms): 95 to 538 s each on 16 vCPUs (Intel Xeon).", "r²SCAN+rVV10 single point of a slab in our DFT code, 6 runs (36 to 52 atoms): 78 to 575 s each on 16 vCPUs (Intel Xeon).", "r²SCAN+rVV10 relaxation of a slab in our DFT code (16 atoms): 106 s on 16 vCPUs (Intel Xeon).", "r²SCAN+rVV10 single point of a slab in our DFT code (16 atoms): 81 s on 16 vCPUs (Intel Xeon).", "r²SCAN+rVV10 single points of two or three slabs that differ in their far faces, for the ranking, in our DFT code, 2 runs (36 to 72 atoms): 317 to 371 s each on 16 vCPUs (Intel Xeon)."]}